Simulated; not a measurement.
{"formula": "ZrO2", "space_group": "P2_1/c", "property": "point defect", "of": {"defect": "P on Zr's site"}, "method": {"name": "DD-RSH-CAM supercell at one k-point, with the atoms relaxed from where r²SCAN left them after a search in PBEsol, and corrected for its size, with r²SCAN's changes of energy in a larger supercell of 144 atoms", "program": "VASP 6.6.1, with our DFT code for the band gap and the permittivities, and pydefect 0.10.1 for the correction", "known_error": "Seventeen donors' levels were 0.19 eV from measured ones on average, but the six deeper than 0.1 eV were 0.4 off and the worst 1.7; those tests had no larger supercell and no relaxation in the hybrid. This method failed a later check on impurities of many sorts, though it would have passed without the cases in Ge. It missed 6 of 24 measured levels, and we allowed at most a fifth. With each missed one put at a band edge, it was off by 19% of the gap on average, and a guess of mid-gap by 28%. That leaves out 82 more, which it hadn't settled or hadn't been run for. Of the 17 in hosts other than Ge it missed 3, and was off by 14%, against that guess's 25%."}, "notes": ["Charges from +1 to −1 were calculated, in a supercell of 72 atoms whose images lie 9.6 Å apart. There, at one mean-value k-point, away from Γ, VASP relaxed 23 defect structures with PBEsol, and then, with r²SCAN, the best at each charge that the defect held. A relaxation stops, often at its first step in the second functional, once it is predicted to gain under 4 meV more in the first or 8 meV in the second, and that gain is counted. One that runs out of steps may have up to 50 meV left. The size correction (after Kumagai and Oba) uses a static permittivity of 17 to 23 by axis.", "Only the nearest neighbours are listed, so longer bonds may be left out.", "The remaining notes are on the crystal's structure and ground state.", "The gap in r²SCAN is typically 20 to 30% too narrow, by our tests."], "structure": {"cell": {"a": 5.154, "b": 5.225, "c": 5.332, "beta": 99.41}, "sites": [["Zr", "4e", 0.2239, 0.0422, 0.2903], ["O", "4e", 0.0503, 0.7427, 0.5222], ["O", "4e", 0.4313, 0.1674, 0.6551]], "relaxed_in": "r²SCAN", "starting_structure": "a measured one from the Crystallography Open Database"}, "values": {"host_band_gap_eV": 6.27, "stable_charges": [1, -1], "transition_levels": [{"charges": "+1/-1", "above_valence_band_eV": 4.01, "below_conduction_band_eV": 2.27}]}, "ground_state": {"method": "r²SCAN", "program": "our DFT code", "energy_above_hull_meV_per_atom": 0, "magnetic_order": "none"}, "notes_on_the_results": {"notes": ["VASP then relaxed the perfect cell and three of the defect's structures in DD-RSH-CAM, on the same lattice. The perfect cell's atoms moved by up to 0.05 Å, which gained 0.12 eV, and the defect's structures were given the same moves beforehand. The valence-band top is the perfect cell's highest level, moved by r²SCAN's step from its k-point to the true top. The gap of 6.27 eV is DD-RSH-CAM's by our DFT code on r²SCAN's structure, plus the 0.11 eV by which relaxing widened it at the cell's k-point. DD-RSH-CAM's share of exact exchange falls from 100% at short range to 21% at long range, which is the inverse of the crystal's electronic permittivity, and is half way between at 0.3 Å. Where a band edge is made of d levels whose shell isn't full, DD-RSH-CAM's gap can be far too wide: by 1 to 3 eV in the monoxides from MnO to NiO (Liu et al., 2020, J. Phys.: Condens. Matter 32, 015502). In our tests it is 0.7 eV too wide in TiO₂, whose shell is empty, and in LiCoO₂, whose cobalt has no moment, it is 6.5 eV where HSE06 gives 4.2.", "With r²SCAN, VASP also relaxed the states that are stable or nearly so in a larger supercell, of 144 atoms whose images lie 12.5 Å apart, and corrected them likewise. That changed their energies by +0.16 eV at +1, +0.04 eV at 0 and +0.06 eV at −1. DD-RSH-CAM wasn't run in that cell, and its energies at those charges are given the same changes.", "As the Fermi level rises through the gap, the defect's charge goes from +1 to −1. (+1/−1) lies 4.01 eV above the valence-band top and 2.27 eV below the conduction-band bottom. It takes more than one electron at once (negative U), and there the charge 0 lies 0.56 eV higher.", "Counting from the valence-band top, the study from r²SCAN's energies, in HSE06's gap of 5.2 eV, has (+1/−1) at 3.21 eV. That puts (+1/−1) 1.99 eV below HSE06's conduction-band bottom.", "At a charge of +1, it has 4 O at 1.51 to 1.57 Å, where Zr had 7 O at 2.05 to 2.28 Å (of which 3 O are now 3.05 Å away), and lies 0.7 Å off the site, and one O atom has moved 1.0 Å towards the defect's site. At a charge of −1, it has 3 O at 1.61 to 1.65 Å, where Zr had 7 O at 2.05 to 2.28 Å (of which 4 O are now 2.80 to 2.92 Å away), and lies 0.6 Å off the site.", "The defect's own relaxation in DD-RSH-CAM gained 0.12 eV at +1, 0.09 eV at 0 and 0.08 eV at −1.", "The functionals r²SCAN, HSE06 and DD-RSH-CAM agree that this defect can turn positive (a donor level) or negative (an acceptor level), and that it is stable at a charge of +1 and −1. A level counts here however deep it is, and needn't dope the crystal. The one level that can be compared is (+1/−1): r²SCAN, HSE06 and DD-RSH-CAM put it 62%, 62% and 64% of the way up their gaps, and differ by 2% of the gap. These results aren't independent: each hybrid starts from r²SCAN's structures and spins and tries no other charge, and r²SCAN takes HSE06's band edges.", "Across a series of dopants on Zr's site in this crystal, r²SCAN, HSE06 and DD-RSH-CAM mostly agree on the trend of the levels that all three give as values. Among 13 dopants, 30 pairs of those levels have the same charges and lie at least 5% of the gap apart in some functional, and all three put 29 of these pairs in the same order. That leaves out any level that one of them doesn't settle, on which they may agree less. On whether a dopant can turn positive, negative, both or neither anywhere in the gap, they agree for 10 of the 10 whose stable charges all three give."]}, "run_times": {"this_property": ["Our DFT code, r²SCAN DFPT permittivity and Born charges with their ground state (12 atoms, 72 k-points, further k-points of its own for the field's response): 9 s on 16 vCPUs (Intel Xeon).", "Our DFT code, RPA@r²SCAN dielectric matrix at one q-point with its ground state (12 atoms, 4 k-points, 1,272 empty bands, 150 eV screening cutoff): 15 s on 16 vCPUs (AMD EPYC).", "Our DFT code, DD-RSH-CAM single point (12 atoms, 40 k-points): 30 s on 16 vCPUs (Intel Xeon).", "Our DFT code, DD-RSH-CAM's screened stand-in single point with band energies (12 atoms, 40 k-points, bands at 5 k-points): 45 s on 16 vCPUs (AMD EPYC).", "Our DFT code, r²SCAN single point (12 atoms, 72 k-points): 8 s on 4 vCPUs (AMD EPYC).", "Our DFT code, HSE06 single point with band energies (12 atoms, 40 k-points, bands at 5 k-points): 29 s on 16 vCPUs (AMD EPYC).", "Our DFT code, r²SCAN single point with band energies (12 atoms, 126 k-points, bands at 4 k-points): 7 s on 4 vCPUs (AMD EPYC).", "Our DFT code, r²SCAN DFPT Γ-point phonons, permittivity and Born charges with their ground state (12 atoms, 72 k-points, further k-points of its own for the field's response): 28 s on 16 vCPUs (Intel Xeon).", "pydefect, finite-size charge corrections, 25 runs: 1 to 3 s each on 4 vCPUs (AMD EPYC), summing to 67 s.", "Its runs, timed or not, include those on the perfect crystal, and the semilocal search for the defect's structures."]}}